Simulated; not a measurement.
{"material": "amorphous SiO₂/largely crystalline HfO₂ with an oxide layer of 75% Al and 25% B", "family": "dipole layers between amorphous silica and largely crystalline hafnia", "design": {"dopant": "Al", "codopant": "B", "share": 25}, "added_cations_1e14_per_cm2": {"Al": 5.44, "B": 1.81}, "method": "Learned potentials made this structure. NEP89 quenched the two films, and PET-MAD relaxed them, and then, with every mass set to 25 u, melted the middle of the stack at 5000 K, held it at 3200 K for 4.5 ps, cooled it to 1400 K in 9 ps and then to 100 K, and relaxed it. r²SCAN at 500 eV (PAW, Γ point, dipole correction) then relaxed it for up to 12 steps, towards 0.12 eV/Å. Atoms tagged 0 stayed where the potentials put them, and those tagged 2 moved as one body. The undoped stacks' and crystalline oxides' values were calculated beforehand in the DFT code, with the same PAW files. A threshold shift is the vacuum step of a blank, which is the same stack with a layer of HfO₂, less this stack's.", "check_against_measurements": "This method missed its check: for six elements, differences between mean shifts were 0.32 V off, where 0.25 was allowed and predicting no change gives 0.44. That supports a large change's direction, and not its size. The other quantities are unchecked. Measured with Al alone, in other stacks: +40 mV for each 10¹⁴/cm² (Suarez-Segovia et al., IEEE Electron Device Letters), and +0.12 V for 0.56 nm of its oxide (Zheng et al., IEEE Transactions on Electron Devices, 2022). No measured shift was compared for B.", "limits": "There is no silicon channel, gate metal or fixed charge, and the layer was put at the interface by hand. The potentials have no explicit long-range electrostatics. PET-MAD's energies favour large dipoles more than r²SCAN's do, so it probably exaggerates differences between layers. The slab's free faces can set its gap. The melt's height is fixed by an assumed volume for each oxide, which the added thickness mostly repeats.", "note": "This is one small glass. Its step scatters from glass to glass by 0.6 to 1.2 V, depending on the layer, so only the mean of many is a prediction. A state's shares are as the DFT code divides it among the atoms, and another division would give other shares.", "zero_of_the_shifts": "The blank only adds HfO₂ to HfO₂, which should shift nothing, yet its vacuum step lies 0.26 ± 0.05 V from that of the stack with no layer, for an unknown cause. So the zero of these shifts is unsure by about that much, and those from the blank were mostly more negative than the measured ones.", "threshold_shift_of_all_cells_V": {"mean": 0.13, "standard_error": 0.077, "cells": 128, "mean_from_the_stack_with_no_layer": 0.394}, "r2SCAN": {"vacuum_step_hafnia_less_silica_eV": -1.75, "slab_gap_eV": 4.245, "highest_filled_state_shares": {"Si": 0.03, "O": 0.94, "Hf": 0.01, "B": 0.0, "Al": 0.01}, "lowest_empty_state_shares": {"Si": 0.0, "O": 0.39, "Hf": 0.61, "B": 0.0, "Al": 0.0}, "threshold_shift_V": 0.224, "largest_force_left_eV_per_angstrom": 0.059, "dopants": {"Al": {"effective_coordination_number": 3.99, "oxygen_bond_angstrom": 1.796, "share_of_its_oxygens_on_Si": 0.53, "share_of_its_oxygens_on_Hf": 0.32}, "B": {"effective_coordination_number": 2.96, "oxygen_bond_angstrom": 1.377, "share_of_its_oxygens_on_Si": 0.17, "share_of_its_oxygens_on_Hf": 0.67}}, "Si_O_Si_bridges": 42, "oxygens_on_one_Si": 12, "O_O_bonds": 0}, "structure_from_the_learned_potentials": {"cell_angstrom": [10.5, 10.5, 29.0], "elements": "Si Si O O Si O Si O Si Si O O O O O O Si O O Si O O Si O O O O O Si O O O O Si O O Si Si O O Si O Si Si O O Si Si O O O O O O Si O O O O O O O Si O O Si O Si Si O O Si O O O Hf Hf O Hf Hf O Hf Hf O O O O O O Hf O O O O O O O O O Hf Hf O O O Hf Hf O O O Hf O O O O Hf O Hf O O Hf Hf O Hf Hf Hf Hf O O O O O Hf O Hf O O O O O Hf O O O Hf O B Al O O Al O O B O O O O O Al Al Al O O Al", "tags": "10101111000111100010000110110000000110011110001110101001110001100001000111221222111212212211122122212112111212222121112212112121112222112121112211111111111111111111", "positions_angstrom": [[1.481, 6.515, 13.364], [3.743, 7.962, 6.416], [8.344, 7.222, 12.821], [6.683, 7.696, 8.311], [10.401, 5.099, 11.128], [1.243, 7.898, 9.708], [6.143, 9.678, 12.281], [2.695, 5.6, 9.458], [7.82, 4.75, 7.469], [2.595, 2.684, 7.745], [5.491, 1.182, 6.582], [2.522, 0.17, 12.766], [6.653, 5.032, 12.562], [5.316, 0.38, 13.184], [5.902, 9.942, 10.711], [7.615, 5.301, 8.987], [2.109, 6.927, 8.725], [10.08, 1.79, 8.582], [6.103, 6.671, 10.726], [6.416, 6.373, 9.195], [4.412, 10.348, 8.544], [3.906, 3.559, 8.065], [4.159, 0.345, 7.008], [7.716, 9.737, 12.599], [5.427, 8.439, 12.922], [9.396, 4.462, 7.306], [2.377, 5.438, 14.106], [4.238, 1.315, 11.008], [6.806, 7.455, 6.699], [1.114, 6.364, 7.593], [6.284, 1.548, 9.079], [2.072, 2.208, 9.182], [2.573, 7.153, 5.564], [4.028, 4.717, 9.185], [5.128, 5.672, 8.532], [0.299, 3.713, 10.403], [10.103, 7.699, 9.709], [6.64, 1.864, 7.513], [7.368, 5.939, 6.444], [4.218, 6.111, 12.492], [4.061, 2.657, 15.306], [1.079, 5.934, 11.909], [8.912, 8.649, 12.281], [9.496, 8.738, 6.771], [3.752, 9.564, 6.116], [1.523, 3.654, 7.072], [3.857, 1.114, 12.6], [0.565, 2.192, 9.864], [4.725, 4.354, 10.641], [0.493, 5.216, 5.376], [9.231, 4.798, 12.209], [6.892, 3.44, 7.236], [3.751, 2.323, 13.685], [9.544, 8.254, 8.332], [1.056, 6.641, 6.001], [9.906, 6.121, 9.98], [9.133, 8.509, 10.693], [0.448, 1.224, 11.155], [3.296, 7.754, 7.98], [2.926, 1.389, 6.855], [8.011, 1.134, 7.116], [10.304, 9.293, 12.739], [5.395, 5.492, 11.645], [10.473, 7.84, 5.819], [5.292, 7.533, 6.083], [9.605, 1.288, 7.088], [10.063, 10.273, 6.706], [5.172, 0.582, 9.816], [0.107, 3.94, 6.368], [7.954, 8.522, 6.229], [10.096, 2.412, 5.979], [8.1, 5.619, 13.036], [6.029, 9.056, 15.723], [0.678, 9.53, 19.919], [1.938, 3.994, 21.807], [8.658, 0.492, 23.189], [7.38, 2.228, 17.198], [4.656, 7.498, 21.614], [3.411, 0.495, 23.198], [6.072, 2.244, 22.088], [1.244, 8.99, 16.182], [1.71, 9.2, 18.241], [9.943, 3.958, 19.469], [9.908, 3.997, 21.603], [1.09, 3.942, 18.133], [9.907, 0.495, 21.607], [4.707, 2.248, 23.565], [2.827, 7.746, 19.055], [4.657, 0.498, 21.611], [0.824, 5.745, 22.089], [8.553, 0.57, 16.518], [8.595, 9.585, 19.142], [0.495, 0.519, 17.676], [9.906, 7.496, 21.604], [1.937, 7.496, 21.809], [2.814, 2.182, 16.26], [9.955, 2.247, 23.563], [7.515, 9.246, 23.613], [7.514, 5.74, 23.618], [7.56, 9.334, 17.342], [6.072, 9.245, 22.091], [3.675, 2.502, 19.09], [6.188, 3.649, 17.821], [2.264, 2.245, 23.624], [9.139, 7.298, 19.45], [9.811, 0.597, 19.481], [5.928, 5.804, 20.014], [2.265, 9.245, 23.623], [9.202, 8.766, 16.126], [3.409, 7.495, 23.2], [7.186, 0.494, 21.797], [4.657, 4.002, 21.613], [1.937, 0.495, 21.81], [3.089, 0.124, 18.501], [0.824, 2.244, 22.092], [5.998, 2.181, 20.052], [10.447, 7.153, 16.109], [8.65, 5.414, 19.484], [9.956, 9.241, 23.563], [8.66, 7.491, 23.19], [2.051, 2.09, 18.063], [7.513, 2.242, 23.612], [4.901, 0.607, 19.399], [4.816, 7.355, 19.385], [0.823, 9.244, 22.092], [1.902, 5.874, 18.497], [7.187, 3.995, 21.798], [0.648, 5.659, 20.04], [9.489, 5.475, 16.553], [0.26, 7.452, 18.206], [7.183, 7.492, 21.805], [3.409, 3.994, 23.199], [9.956, 5.742, 23.56], [8.66, 3.992, 23.188], [3.759, 5.388, 18.813], [2.002, 6.28, 16.551], [4.706, 5.745, 23.575], [8.764, 2.319, 18.816], [2.264, 5.745, 23.619], [5.132, 3.972, 19.392], [5.548, 9.206, 19.919], [0.678, 2.157, 19.946], [4.708, 9.247, 23.569], [6.07, 5.742, 22.096], [5.412, 1.704, 15.636], [8.686, 4.722, 15.734], [10.172, 10.357, 16.017], [2.388, 7.983, 13.527], [0.169, 6.892, 14.205], [3.321, 5.636, 15.516], [4.478, 7.128, 15.233], [8.178, 5.324, 14.611], [5.164, 7.982, 16.125], [4.281, 4.208, 15.628], [6.289, 0.452, 17.919], [5.099, 7.752, 17.437], [8.39, 3.433, 16.034], [7.728, 7.522, 18.12], [2.056, 9.587, 14.609], [4.137, 7.499, 13.474], [5.176, 0.028, 15.07], [0.643, 0.308, 14.529], [3.609, 9.93, 15.21], [0.693, 0.297, 12.617]]}, "structure_after_r2SCAN": {"cell_angstrom": [10.5, 10.5, 29.0], "elements": "Si Si O O Si O Si O Si Si O O O O O O Si O O Si O O Si O O O O O Si O O O O Si O O Si Si O O Si O Si Si O O Si Si O O O O O O Si O O O O O O O Si O O Si O Si Si O O Si O O O Hf Hf O Hf Hf O Hf Hf O O O O O O Hf O O O O O O O O O Hf Hf O O O Hf Hf O O O Hf O O O O Hf O Hf O O Hf Hf O Hf Hf Hf Hf O O O O O Hf O Hf O O O O O Hf O O O Hf O B Al O O Al O O B O O O O O Al Al Al O O Al", "tags": "10101111000111100010000110110000000110011110001110101001110001100001000111221222111212212211122122212112111212222121112212112121112222112121112211111111111111111111", "positions_angstrom": [[1.566, 6.282, 13.244], [3.743, 7.962, 6.416], [8.314, 7.099, 12.954], [6.683, 7.696, 8.311], [10.428, 4.998, 11.039], [1.22, 7.87, 9.716], [6.209, 9.56, 12.159], [2.704, 5.602, 9.458], [7.82, 4.75, 7.469], [2.595, 2.684, 7.745], [5.491, 1.182, 6.582], [2.597, -0.042, 12.681], [6.696, 4.89, 12.549], [5.379, 0.224, 13.083], [6.009, 9.894, 10.607], [7.615, 5.301, 8.987], [2.109, 6.927, 8.725], [10.08, 1.79, 8.582], [6.135, 6.593, 10.743], [6.416, 6.373, 9.195], [4.412, 10.348, 8.544], [3.906, 3.559, 8.065], [4.159, 0.345, 7.008], [7.76, 9.594, 12.559], [5.45, 8.313, 12.721], [9.396, 4.462, 7.306], [2.405, 5.143, 13.959], [4.261, 1.214, 10.96], [6.806, 7.455, 6.699], [1.114, 6.364, 7.593], [6.284, 1.548, 9.079], [2.072, 2.208, 9.182], [2.573, 7.153, 5.564], [4.028, 4.717, 9.185], [5.128, 5.672, 8.532], [0.288, 3.565, 10.442], [10.092, 7.573, 9.659], [6.64, 1.864, 7.513], [7.368, 5.939, 6.444], [4.276, 5.948, 12.49], [4.196, 2.418, 15.188], [1.143, 5.804, 11.772], [8.916, 8.456, 12.277], [9.496, 8.738, 6.771], [3.752, 9.564, 6.116], [1.523, 3.654, 7.072], [3.908, 0.934, 12.525], [0.583, 2.088, 9.86], [4.76, 4.276, 10.597], [0.493, 5.216, 5.376], [9.259, 4.762, 12.127], [6.892, 3.44, 7.236], [3.814, 2.144, 13.59], [9.544, 8.254, 8.332], [1.056, 6.641, 6.001], [9.997, 5.97, 9.828], [9.035, 8.19, 10.697], [0.506, 1.057, 11.11], [3.296, 7.754, 7.98], [2.926, 1.389, 6.855], [8.011, 1.134, 7.116], [10.342, 9.098, 12.618], [5.456, 5.37, 11.619], [10.473, 7.84, 5.819], [5.292, 7.533, 6.083], [9.605, 1.288, 7.088], [10.063, 10.273, 6.706], [5.215, 0.54, 9.783], [0.107, 3.94, 6.368], [7.954, 8.522, 6.229], [10.096, 2.412, 5.979], [8.14, 5.475, 13.041], [6.183, 8.803, 15.496], [0.892, 9.147, 19.736], [2.197, 3.609, 21.609], [8.917, 0.108, 22.991], [7.598, 1.873, 17.056], [4.916, 7.114, 21.416], [3.67, 0.11, 23.001], [6.331, 1.86, 21.89], [1.365, 8.664, 16.028], [1.917, 8.818, 18.066], [10.197, 3.614, 19.266], [10.168, 3.612, 21.405], [1.339, 3.582, 17.947], [10.167, 0.111, 21.409], [4.966, 1.864, 23.367], [3.087, 7.389, 18.846], [4.916, 0.114, 21.413], [1.084, 5.36, 21.891], [8.714, 0.193, 16.403], [8.779, 9.231, 18.986], [0.68, 0.152, 17.529], [10.165, 7.112, 21.406], [2.196, 7.112, 21.611], [2.969, 1.886, 16.126], [10.214, 1.863, 23.365], [7.774, 8.861, 23.415], [7.774, 5.356, 23.42], [7.685, 8.949, 17.206], [6.331, 8.86, 21.893], [3.905, 2.134, 18.919], [6.438, 3.332, 17.637], [2.524, 1.861, 23.426], [9.345, 6.968, 19.309], [10.015, 0.227, 19.298], [6.172, 5.429, 19.823], [2.525, 8.861, 23.425], [9.338, 8.396, 16.031], [3.669, 7.111, 23.002], [7.446, 0.11, 21.599], [4.916, 3.618, 21.415], [2.196, 0.111, 21.612], [3.283, -0.243, 18.332], [1.083, 1.86, 21.894], [6.238, 1.801, 19.848], [10.564, 6.778, 15.995], [8.924, 5.078, 19.374], [10.215, 8.857, 23.365], [8.92, 7.107, 22.992], [2.258, 1.717, 17.93], [7.773, 1.858, 23.414], [5.098, 0.242, 19.222], [5.075, 6.987, 19.182], [1.082, 8.86, 21.894], [2.16, 5.504, 18.296], [7.446, 3.61, 21.6], [0.951, 5.26, 19.857], [9.704, 5.036, 16.462], [0.466, 7.082, 18.068], [7.443, 7.108, 21.607], [3.669, 3.61, 23.002], [10.215, 5.358, 23.362], [8.919, 3.608, 22.99], [4.024, 5.037, 18.586], [2.157, 5.998, 16.375], [4.966, 5.361, 23.377], [9.004, 1.973, 18.637], [2.523, 5.361, 23.422], [5.369, 3.607, 19.199], [5.8, 8.837, 19.726], [0.909, 1.789, 19.758], [4.968, 8.863, 23.371], [6.329, 5.358, 21.898], [5.526, 1.447, 15.502], [8.851, 4.353, 15.624], [10.321, 9.985, 15.907], [2.446, 7.756, 13.42], [0.246, 6.631, 14.085], [3.452, 5.38, 15.291], [4.591, 6.903, 15.082], [8.287, 5.066, 14.589], [5.337, 7.737, 15.929], [4.41, 3.971, 15.503], [6.444, 0.107, 17.722], [5.383, 7.516, 17.249], [8.579, 3.038, 15.822], [7.897, 7.144, 18.008], [2.155, 9.331, 14.482], [4.208, 7.396, 13.367], [5.29, -0.218, 14.938], [0.749, 0.029, 14.433], [3.742, 9.612, 15.039], [0.765, 0.084, 12.536]]}, "run_times": ["melt and quench of 2 cells with the learned potential PET-MAD, 64 runs (164 atoms): 2,180 to 7,327 s each on 4 vCPUs (AMD EPYC, Intel Xeon).", "r²SCAN relaxation, 128 runs (164 atoms): 112 to 1,046 s each on 16 vCPUs (AMD EPYC, Intel Xeon).", "HSE06 single point, 4 runs (164 atoms): 366 to 703 s each on 16 vCPUs (AMD EPYC)."]}